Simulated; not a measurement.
{"formula": "FeAlO(PO4)", "space_group": "P2_1/c", "property": "shifts of the vibrations at Γ with pressure", "method": {"name": "harmonic modes at Γ, from force constants by displacements in r²SCAN+U, in cells with 2% less and more volume, with the shape and atoms relaxed, in the same magnetic order", "program": "The DFT code, with our own scripts for the modes and their slopes", "known_error": "We haven't tested a magnet's slopes against measurement, but in 14 insulators without moments, half of 62 measured slopes, all under 10 cm⁻¹ per GPa, were met within 0.4."}, "notes": ["A Grüneisen parameter is −d ln ν/d ln V, and a slope is that times the frequency over the bulk modulus, both at zero pressure and 0 K.", "In our tests, two codes' Grüneisen parameters differed by up to 0.15 for lines above 170 cm⁻¹, and mostly by up to 0.4 for those from 90 to 150, and none under 90 was compared. For a line near 90 cm⁻¹ that pressure softens fast, they were −5.9 and −4.4.", "Polar modes are taken at their transverse frequencies.", "The cell's angles change too, so the axes' changes needn't add up to the volume's.", "The remaining notes are on the crystal's structure and ground state.", "In our tests on oxides, the gap in r²SCAN with a U missed measured ones by 0.5 eV on average, and was about as often too wide as too narrow.", "r²SCAN+U can choose the wrong magnetic order, or give one to a crystal that really has none."], "caution": "The crystal's structure or ground state is in some doubt; see the notes after the results.", "structure": {"cell": {"a": 7.137, "b": 10.545, "c": 5.499, "beta": 98.01}, "sites": [["Fe", "4e", 0.0179, 0.1445, 0.1064], ["Al", "4e", 0.3578, 0.174, 0.5533], ["P", "4e", 0.2218, 0.5975, 0.9317], ["O", "4e", 0.0878, 0.6801, 0.0596], ["O", "4e", 0.1205, 0.5492, 0.683], ["O", "4e", 0.2689, 0.2221, 0.2554], ["O", "4e", 0.2837, 0.0173, 0.5961], ["O", "4e", 0.3954, 0.6757, 0.8899]], "relaxed_in": "r²SCAN+U (U = 2.5 eV on Fe)", "starting_structure": "a calculated one from the Materials Project"}, "values": {"highest_mode_slope_cm-1_per_GPa": 2.9, "highest_mode_gruneisen_parameter": 0.22, "least_gruneisen_parameter_of_modes_from_50_cm-1": -3.6, "modes": [{"frequency_cm-1": 75, "symmetry": "Ag", "allowed_in": "Raman", "gruneisen_parameter": -1.7, "slope_cm-1_per_GPa": -1.4, "kinetic_energy_and_motion": "O 41%, Fe 34%"}, {"frequency_cm-1": 95, "symmetry": "Bu", "allowed_in": "infrared", "gruneisen_parameter": -3.6, "slope_cm-1_per_GPa": -3.8, "kinetic_energy_and_motion": "O 53%, Fe 27%, Al 18%"}, {"frequency_cm-1": 108, "symmetry": "Ag", "allowed_in": "Raman", "gruneisen_parameter": -1.1, "slope_cm-1_per_GPa": -1.3, "kinetic_energy_and_motion": "O 43%, Fe 39%, Al 15%"}, {"frequency_cm-1": 115, "symmetry": "Au", "allowed_in": "infrared", "gruneisen_parameter": -0.5, "slope_cm-1_per_GPa": -0.7, "kinetic_energy_and_motion": "Fe 51%, O 39%"}, {"frequency_cm-1": 117, "symmetry": "Ag", "allowed_in": "Raman", "gruneisen_parameter": -0.8, "slope_cm-1_per_GPa": -1.1, "kinetic_energy_and_motion": "O 79%; turns PO₄ groups"}, {"frequency_cm-1": 121, "symmetry": "Bg", "allowed_in": "Raman", "gruneisen_parameter": 0.1, "slope_cm-1_per_GPa": 0.1, "kinetic_energy_and_motion": "O 75%, Fe 15%"}, {"frequency_cm-1": 129, "symmetry": "Bg", "allowed_in": "Raman", "gruneisen_parameter": -1.1, "slope_cm-1_per_GPa": -1.6, "kinetic_energy_and_motion": "O 62%, Fe 20%"}, {"frequency_cm-1": 130, "symmetry": "Au", "allowed_in": "infrared", "gruneisen_parameter": 0.5, "slope_cm-1_per_GPa": 0.8, "kinetic_energy_and_motion": "O 42%, Fe 37%, P 16%"}, {"frequency_cm-1": 131, "symmetry": "Ag", "allowed_in": "Raman", "gruneisen_parameter": -0.2, "slope_cm-1_per_GPa": -0.3, "kinetic_energy_and_motion": "O 46%, Fe 34%"}, {"frequency_cm-1": 136, "symmetry": "Bg", "allowed_in": "Raman", "gruneisen_parameter": -0.4, "slope_cm-1_per_GPa": -0.6, "kinetic_energy_and_motion": "Fe 58%, O 34%"}, {"frequency_cm-1": 146, "symmetry": "Bu", "allowed_in": "infrared", "gruneisen_parameter": -1.1, "slope_cm-1_per_GPa": -1.8, "kinetic_energy_and_motion": "O 79%, Fe 21%; turns PO₄ groups"}, {"frequency_cm-1": 146, "symmetry": "Au", "allowed_in": "infrared", "gruneisen_parameter": 0.5, "slope_cm-1_per_GPa": 0.9, "kinetic_energy_and_motion": "O 69%, P 19%; shifts PO₄ groups"}, {"frequency_cm-1": 155, "symmetry": "Bg", "allowed_in": "Raman", "gruneisen_parameter": 0.8, "slope_cm-1_per_GPa": 1.4, "kinetic_energy_and_motion": "O 45%, Fe 37%, P 16%"}, {"frequency_cm-1": 161, "symmetry": "Ag", "allowed_in": "Raman", "gruneisen_parameter": -0.4, "slope_cm-1_per_GPa": -0.7, "kinetic_energy_and_motion": "O 75%, Fe 17%; turns PO₄ groups"}, {"frequency_cm-1": 171, "symmetry": "Au", "allowed_in": "infrared", "gruneisen_parameter": 1.63, "slope_cm-1_per_GPa": 3.1, "kinetic_energy_and_motion": "Fe 53%, O 29%"}, {"frequency_cm-1": 176, "symmetry": "Bu", "allowed_in": "infrared", "gruneisen_parameter": -0.02, "slope_cm-1_per_GPa": 0.0, "kinetic_energy_and_motion": "O 59%, Fe 24%"}, {"frequency_cm-1": 181, "symmetry": "Au", "allowed_in": "infrared", "gruneisen_parameter": -0.2, "slope_cm-1_per_GPa": -0.4, "kinetic_energy_and_motion": "O 58%, Fe 40%"}, {"frequency_cm-1": 182, "symmetry": "Ag", "allowed_in": "Raman", "gruneisen_parameter": 0.51, "slope_cm-1_per_GPa": 1.0, "kinetic_energy_and_motion": "Fe 46%, O 37%, P 16%"}, {"frequency_cm-1": 183, "symmetry": "Bg", "allowed_in": "Raman", "gruneisen_parameter": 1.34, "slope_cm-1_per_GPa": 2.7, "kinetic_energy_and_motion": "O 53%, Fe 21%, Al 15%"}, {"frequency_cm-1": 193, "symmetry": "Bu", "allowed_in": "infrared", "gruneisen_parameter": 0.63, "slope_cm-1_per_GPa": 1.4, "kinetic_energy_and_motion": "Fe 42%, O 38%"}, {"frequency_cm-1": 206, "symmetry": "Bu", "allowed_in": "infrared", "gruneisen_parameter": 0.59, "slope_cm-1_per_GPa": 1.4, "kinetic_energy_and_motion": "O 48%, Fe 33%"}, {"frequency_cm-1": 207, "symmetry": "Bg", "allowed_in": "Raman", "gruneisen_parameter": 1.58, "slope_cm-1_per_GPa": 3.6, "kinetic_energy_and_motion": "Fe 67%, O 25%"}, {"frequency_cm-1": 214, "symmetry": "Ag", "allowed_in": "Raman", "gruneisen_parameter": 0.85, "slope_cm-1_per_GPa": 2.0, "kinetic_energy_and_motion": "O 51%, Fe 21%, Al 17%"}, {"frequency_cm-1": 229, "symmetry": "Bg", "allowed_in": "Raman", "gruneisen_parameter": 0.53, "slope_cm-1_per_GPa": 1.4, "kinetic_energy_and_motion": "O 68%"}, {"frequency_cm-1": 231, "symmetry": "Ag", "allowed_in": "Raman", "gruneisen_parameter": 1.41, "slope_cm-1_per_GPa": 3.6, "kinetic_energy_and_motion": "O 66%, Fe 27%"}, {"frequency_cm-1": 240, "symmetry": "Bg", "allowed_in": "Raman", "gruneisen_parameter": 0.99, "slope_cm-1_per_GPa": 2.6, "kinetic_energy_and_motion": "O 61%, P 16%"}, {"frequency_cm-1": 254, "symmetry": "Au", "allowed_in": "infrared", "gruneisen_parameter": -0.03, "slope_cm-1_per_GPa": -0.1, "kinetic_energy_and_motion": "O 76%"}, {"frequency_cm-1": 259, "symmetry": "Au", "allowed_in": "infrared", "gruneisen_parameter": 1.2, "slope_cm-1_per_GPa": 3.5, "kinetic_energy_and_motion": "O 54%, Fe 36%"}, {"frequency_cm-1": 265, "symmetry": "Bu", "allowed_in": "infrared", "gruneisen_parameter": 0.61, "slope_cm-1_per_GPa": 1.8, "kinetic_energy_and_motion": "Fe 48%, O 37%"}, {"frequency_cm-1": 272, "symmetry": "Ag", "allowed_in": "Raman", "gruneisen_parameter": 0.95, "slope_cm-1_per_GPa": 2.9, "kinetic_energy_and_motion": "O 52%, Fe 27%"}, {"frequency_cm-1": 275, "symmetry": "Bu", "allowed_in": "infrared", "gruneisen_parameter": 0.53, "slope_cm-1_per_GPa": 1.6, "kinetic_energy_and_motion": "O 75%"}, {"frequency_cm-1": 288, "symmetry": "Bg", "allowed_in": "Raman", "gruneisen_parameter": 0.81, "slope_cm-1_per_GPa": 2.6, "kinetic_energy_and_motion": "O 44%, Fe 42%"}, {"frequency_cm-1": 294, "symmetry": "Au", "allowed_in": "infrared", "gruneisen_parameter": 0.84, "slope_cm-1_per_GPa": 2.7, "kinetic_energy_and_motion": "O 61%, Fe 28%"}, {"frequency_cm-1": 297, "symmetry": "Bu", "allowed_in": "infrared", "gruneisen_parameter": 0.55, "slope_cm-1_per_GPa": 1.8, "kinetic_energy_and_motion": "O 70%"}, {"frequency_cm-1": 305, "symmetry": "Ag", "allowed_in": "Raman", "gruneisen_parameter": 0.88, "slope_cm-1_per_GPa": 3.0, "kinetic_energy_and_motion": "O 42%, Fe 34%, P 21%; shifts PO₄ groups"}, {"frequency_cm-1": 312, "symmetry": "Ag", "allowed_in": "Raman", "gruneisen_parameter": 0.15, "slope_cm-1_per_GPa": 0.5, "kinetic_energy_and_motion": "O 69%, Al 28%"}, {"frequency_cm-1": 322, "symmetry": "Au", "allowed_in": "infrared", "gruneisen_parameter": 0.02, "slope_cm-1_per_GPa": 0.1, "kinetic_energy_and_motion": "O 93%"}, {"frequency_cm-1": 330, "symmetry": "Bu", "allowed_in": "infrared", "gruneisen_parameter": 0.35, "slope_cm-1_per_GPa": 1.3, "kinetic_energy_and_motion": "O 75%"}, {"frequency_cm-1": 340, "symmetry": "Bg", "allowed_in": "Raman", "gruneisen_parameter": 0.27, "slope_cm-1_per_GPa": 1.0, "kinetic_energy_and_motion": "O 81%"}, {"frequency_cm-1": 370, "symmetry": "Au", "allowed_in": "infrared", "gruneisen_parameter": -0.05, "slope_cm-1_per_GPa": -0.2, "kinetic_energy_and_motion": "O 68%, Al 27%"}, {"frequency_cm-1": 380, "symmetry": "Bg", "allowed_in": "Raman", "gruneisen_parameter": -0.08, "slope_cm-1_per_GPa": -0.4, "kinetic_energy_and_motion": "O 71%, Al 27%"}, {"frequency_cm-1": 382, "symmetry": "Ag", "allowed_in": "Raman", "gruneisen_parameter": 0.16, "slope_cm-1_per_GPa": 0.7, "kinetic_energy_and_motion": "O 75%, Al 21%; bends PO₄ groups"}, {"frequency_cm-1": 384, "symmetry": "Bu", "allowed_in": "infrared", "gruneisen_parameter": 0.51, "slope_cm-1_per_GPa": 2.2, "kinetic_energy_and_motion": "O 73%, Al 23%"}, {"frequency_cm-1": 422, "symmetry": "Ag", "allowed_in": "Raman", "gruneisen_parameter": 0.86, "slope_cm-1_per_GPa": 4.0, "kinetic_energy_and_motion": "O 85%; bends PO₄ groups"}, {"frequency_cm-1": 426, "symmetry": "Bg", "allowed_in": "Raman", "gruneisen_parameter": 0.63, "slope_cm-1_per_GPa": 3.0, "kinetic_energy_and_motion": "O 66%, Al 23%"}, {"frequency_cm-1": 428, "symmetry": "Au", "allowed_in": "infrared", "gruneisen_parameter": 1.16, "slope_cm-1_per_GPa": 5.5, "kinetic_energy_and_motion": "O 79%, Al 15%"}, {"frequency_cm-1": 440, "symmetry": "Bu", "allowed_in": "infrared", "gruneisen_parameter": 0.97, "slope_cm-1_per_GPa": 4.7, "kinetic_energy_and_motion": "O 87%; bends PO₄ groups"}, {"frequency_cm-1": 449, "symmetry": "Bg", "allowed_in": "Raman", "gruneisen_parameter": 1.13, "slope_cm-1_per_GPa": 5.6, "kinetic_energy_and_motion": "O 88%"}, {"frequency_cm-1": 471, "symmetry": "Au", "allowed_in": "infrared", "gruneisen_parameter": 0.89, "slope_cm-1_per_GPa": 4.7, "kinetic_energy_and_motion": "O 73%, Al 16%; bends PO₄ groups"}, {"frequency_cm-1": 477, "symmetry": "Bu", "allowed_in": "infrared", "gruneisen_parameter": 1.13, "slope_cm-1_per_GPa": 6.0, "kinetic_energy_and_motion": "O 83%"}, {"frequency_cm-1": 482, "symmetry": "Au", "allowed_in": "infrared", "gruneisen_parameter": 0.47, "slope_cm-1_per_GPa": 2.5, "kinetic_energy_and_motion": "O 65%, Al 25%"}, {"frequency_cm-1": 486, "symmetry": "Bu", "allowed_in": "infrared", "gruneisen_parameter": 0.1, "slope_cm-1_per_GPa": 0.6, "kinetic_energy_and_motion": "O 57%, Al 23%, P 20%; bends PO₄ groups"}, {"frequency_cm-1": 491, "symmetry": "Ag", "allowed_in": "Raman", "gruneisen_parameter": 0.51, "slope_cm-1_per_GPa": 2.8, "kinetic_energy_and_motion": "O 62%, Al 25%"}, {"frequency_cm-1": 492, "symmetry": "Bg", "allowed_in": "Raman", "gruneisen_parameter": 0.77, "slope_cm-1_per_GPa": 4.2, "kinetic_energy_and_motion": "O 75%, Al 19%; bends PO₄ groups"}, {"frequency_cm-1": 498, "symmetry": "Au", "allowed_in": "infrared", "gruneisen_parameter": 0.75, "slope_cm-1_per_GPa": 4.1, "kinetic_energy_and_motion": "O 80%; bends PO₄ groups"}, {"frequency_cm-1": 503, "symmetry": "Ag", "allowed_in": "Raman", "gruneisen_parameter": 1.13, "slope_cm-1_per_GPa": 6.3, "kinetic_energy_and_motion": "O 84%; bends PO₄ groups"}, {"frequency_cm-1": 521, "symmetry": "Bg", "allowed_in": "Raman", "gruneisen_parameter": 0.7, "slope_cm-1_per_GPa": 4.1, "kinetic_energy_and_motion": "O 73%, Al 20%"}, {"frequency_cm-1": 541, "symmetry": "Ag", "allowed_in": "Raman", "gruneisen_parameter": 0.67, "slope_cm-1_per_GPa": 4.0, "kinetic_energy_and_motion": "O 71%, P 27%"}, {"frequency_cm-1": 550, "symmetry": "Bu", "allowed_in": "infrared", "gruneisen_parameter": 0.73, "slope_cm-1_per_GPa": 4.5, "kinetic_energy_and_motion": "O 61%, P 25%"}, {"frequency_cm-1": 560, "symmetry": "Bg", "allowed_in": "Raman", "gruneisen_parameter": 0.27, "slope_cm-1_per_GPa": 1.7, "kinetic_energy_and_motion": "O 65%, P 24%; bends PO₄ groups"}, {"frequency_cm-1": 570, "symmetry": "Au", "allowed_in": "infrared", "gruneisen_parameter": 0.42, "slope_cm-1_per_GPa": 2.6, "kinetic_energy_and_motion": "O 63%, P 23%; bends PO₄ groups"}, {"frequency_cm-1": 578, "symmetry": "Ag", "allowed_in": "Raman", "gruneisen_parameter": 0.36, "slope_cm-1_per_GPa": 2.3, "kinetic_energy_and_motion": "O 74%, P 18%; bends PO₄ groups"}, {"frequency_cm-1": 607, "symmetry": "Bg", "allowed_in": "Raman", "gruneisen_parameter": 0.41, "slope_cm-1_per_GPa": 2.8, "kinetic_energy_and_motion": "O 60%, P 27%; bends PO₄ groups"}, {"frequency_cm-1": 616, "symmetry": "Bu", "allowed_in": "infrared", "gruneisen_parameter": 0.72, "slope_cm-1_per_GPa": 5.0, "kinetic_energy_and_motion": "O 77%; bends PO₄ groups"}, {"frequency_cm-1": 626, "symmetry": "Au", "allowed_in": "infrared", "gruneisen_parameter": 0.69, "slope_cm-1_per_GPa": 4.8, "kinetic_energy_and_motion": "O 46%, Al 35%, P 19%"}, {"frequency_cm-1": 651, "symmetry": "Bg", "allowed_in": "Raman", "gruneisen_parameter": 1.09, "slope_cm-1_per_GPa": 7.8, "kinetic_energy_and_motion": "Al 56%, O 41%; stretches Al–O"}, {"frequency_cm-1": 653, "symmetry": "Au", "allowed_in": "infrared", "gruneisen_parameter": 0.99, "slope_cm-1_per_GPa": 7.2, "kinetic_energy_and_motion": "Al 54%, O 42%; stretches Al–O"}, {"frequency_cm-1": 660, "symmetry": "Bu", "allowed_in": "infrared", "gruneisen_parameter": 0.61, "slope_cm-1_per_GPa": 4.5, "kinetic_energy_and_motion": "O 54%, Al 31%"}, {"frequency_cm-1": 671, "symmetry": "Ag", "allowed_in": "Raman", "gruneisen_parameter": 0.83, "slope_cm-1_per_GPa": 6.2, "kinetic_energy_and_motion": "O 48%, Al 42%; stretches Al–O"}, {"frequency_cm-1": 683, "symmetry": "Au", "allowed_in": "infrared", "gruneisen_parameter": 0.49, "slope_cm-1_per_GPa": 3.7, "kinetic_energy_and_motion": "O 62%, P 28%; bends PO₄ groups"}, {"frequency_cm-1": 722, "symmetry": "Bu", "allowed_in": "infrared", "gruneisen_parameter": 0.62, "slope_cm-1_per_GPa": 5.0, "kinetic_energy_and_motion": "O 42%, Al 35%, P 23%; stretches Al–O"}, {"frequency_cm-1": 745, "symmetry": "Ag", "allowed_in": "Raman", "gruneisen_parameter": 0.58, "slope_cm-1_per_GPa": 4.8, "kinetic_energy_and_motion": "O 45%, Al 31%, P 24%; bends PO₄ groups"}, {"frequency_cm-1": 746, "symmetry": "Bg", "allowed_in": "Raman", "gruneisen_parameter": 0.64, "slope_cm-1_per_GPa": 5.3, "kinetic_energy_and_motion": "O 47%, Al 29%, P 24%; bends PO₄ groups"}, {"frequency_cm-1": 850, "symmetry": "Ag", "allowed_in": "Raman", "gruneisen_parameter": 0.98, "slope_cm-1_per_GPa": 9.3, "kinetic_energy_and_motion": "O 72%, Al 28%; stretches Al–O"}, {"frequency_cm-1": 850, "symmetry": "Bu", "allowed_in": "infrared", "gruneisen_parameter": 0.98, "slope_cm-1_per_GPa": 9.3, "kinetic_energy_and_motion": "O 72%, Al 28%; stretches Al–O"}, {"frequency_cm-1": 876, "symmetry": "Au", "allowed_in": "infrared", "gruneisen_parameter": 0.94, "slope_cm-1_per_GPa": 9.2, "kinetic_energy_and_motion": "O 80%, Al 20%; stretches Al–O"}, {"frequency_cm-1": 889, "symmetry": "Bg", "allowed_in": "Raman", "gruneisen_parameter": 0.9, "slope_cm-1_per_GPa": 8.9, "kinetic_energy_and_motion": "O 82%, Al 18%; stretches Al–O"}, {"frequency_cm-1": 989, "symmetry": "Au", "allowed_in": "infrared", "gruneisen_parameter": 0.42, "slope_cm-1_per_GPa": 4.6, "kinetic_energy_and_motion": "O 71%, P 28%; stretches P–O"}, {"frequency_cm-1": 997, "symmetry": "Bu", "allowed_in": "infrared", "gruneisen_parameter": 0.46, "slope_cm-1_per_GPa": 5.1, "kinetic_energy_and_motion": "O 65%, P 33%; stretches P–O antisymmetrically"}, {"frequency_cm-1": 1018, "symmetry": "Bg", "allowed_in": "Raman", "gruneisen_parameter": 0.39, "slope_cm-1_per_GPa": 4.4, "kinetic_energy_and_motion": "O 86%; stretches P–O"}, {"frequency_cm-1": 1027, "symmetry": "Ag", "allowed_in": "Raman", "gruneisen_parameter": 0.45, "slope_cm-1_per_GPa": 5.1, "kinetic_energy_and_motion": "O 84%; stretches P–O"}, {"frequency_cm-1": 1032, "symmetry": "Au", "allowed_in": "infrared", "gruneisen_parameter": 0.54, "slope_cm-1_per_GPa": 6.1, "kinetic_energy_and_motion": "O 63%, P 36%; stretches P–O antisymmetrically"}, {"frequency_cm-1": 1033, "symmetry": "Ag", "allowed_in": "Raman", "gruneisen_parameter": 0.45, "slope_cm-1_per_GPa": 5.1, "kinetic_energy_and_motion": "O 65%, P 34%; stretches P–O antisymmetrically"}, {"frequency_cm-1": 1034, "symmetry": "Bu", "allowed_in": "infrared", "gruneisen_parameter": 0.48, "slope_cm-1_per_GPa": 5.5, "kinetic_energy_and_motion": "O 75%, P 22%; stretches P–O"}, {"frequency_cm-1": 1056, "symmetry": "Bg", "allowed_in": "Raman", "gruneisen_parameter": 0.48, "slope_cm-1_per_GPa": 5.6, "kinetic_energy_and_motion": "O 60%, P 40%; stretches P–O antisymmetrically"}, {"frequency_cm-1": 1069, "symmetry": "Au", "allowed_in": "infrared", "gruneisen_parameter": 0.22, "slope_cm-1_per_GPa": 2.6, "kinetic_energy_and_motion": "O 79%, P 19%; stretches P–O"}, {"frequency_cm-1": 1076, "symmetry": "Bg", "allowed_in": "Raman", "gruneisen_parameter": 0.27, "slope_cm-1_per_GPa": 3.3, "kinetic_energy_and_motion": "O 65%, P 34%; stretches P–O antisymmetrically"}, {"frequency_cm-1": 1079, "symmetry": "Ag", "allowed_in": "Raman", "gruneisen_parameter": 0.29, "slope_cm-1_per_GPa": 3.4, "kinetic_energy_and_motion": "O 65%, P 35%; stretches P–O antisymmetrically"}, {"frequency_cm-1": 1098, "symmetry": "Bu", "allowed_in": "infrared", "gruneisen_parameter": 0.34, "slope_cm-1_per_GPa": 4.2, "kinetic_energy_and_motion": "O 71%, P 27%; stretches P–O antisymmetrically"}, {"frequency_cm-1": 1106, "symmetry": "Bg", "allowed_in": "Raman", "gruneisen_parameter": 0.35, "slope_cm-1_per_GPa": 4.4, "kinetic_energy_and_motion": "O 73%, P 26%; stretches P–O antisymmetrically"}, {"frequency_cm-1": 1120, "symmetry": "Au", "allowed_in": "infrared", "gruneisen_parameter": 0.3, "slope_cm-1_per_GPa": 3.7, "kinetic_energy_and_motion": "O 69%, P 31%; stretches P–O antisymmetrically"}, {"frequency_cm-1": 1137, "symmetry": "Ag", "allowed_in": "Raman", "gruneisen_parameter": 0.36, "slope_cm-1_per_GPa": 4.5, "kinetic_energy_and_motion": "O 69%, P 31%; stretches P–O antisymmetrically"}, {"frequency_cm-1": 1178, "symmetry": "Bu", "allowed_in": "infrared", "gruneisen_parameter": 0.22, "slope_cm-1_per_GPa": 2.9, "kinetic_energy_and_motion": "O 66%, P 33%; stretches P–O antisymmetrically"}], "bulk_modulus_GPa": 90, "percent_change_of_axes_for_1_percent_of_volume": {"a": 0.24, "b": 0.37, "c": 0.41}}, "ground_state": {"method": "r²SCAN+U", "program": "dft", "energy_above_hull_meV_per_atom": 0, "magnetic_order": "antiferromagnetic", "kind_of_order_is_decided_in_this_method": false}, "notes_on_the_results": {"notes": ["A separate calculation of its harmonic spectrum, by frozen waves, found no imaginary mode at its own wavevectors.", "The remaining notes are on the crystal's structure and ground state.", "The magnetic order is undecided, since the lowest states are too close to rank with confidence.", "The gap depends on the order: in r²SCAN+U and on the same k-points, another state, with a net moment of 4.0 μB per formula unit, has a gap that is 0.15 eV narrower."]}, "run_times": {"this_property": ["r²SCAN+U relaxation in a fixed cell, 7 runs (32 atoms, 108 k-points, spin-polarised): from 75 s (2 steps) to 3.7 min (4 steps) on 16 vCPUs, summing to 19 min.", "r²SCAN+U finite-difference Γ-point phonons with their ground state, 3 runs (32 atoms, 36 k-points, spin-polarised): 31 to 45 min each on 16 vCPUs (AMD EPYC), summing to 1.8 h.", "Together these used 34 vCPU-hours."]}}